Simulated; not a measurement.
{"formula": "Cs3PaNp2Se6", "space_group": "C2/m", "property": "magnetic ground state among collinear orders", "method": {"name": "r²SCAN+rVV10", "program": "dft", "known_error": "On compounds of Ce, Yb and the actinides in our tests, it told rightly whether a magnet has a net moment or is an antiferromagnet in 29 of 41, and gave moments to 30 of 43 that have no magnetic order."}, "notes": ["The moments are spins alone, and a site's is that within a sphere whose radius is about 0.4 of its atom's shortest bond.", "A label such as Se1 counts that element's sites, in the structure's order.", "The values with spin–orbit coupling rest on a further run, with no atom moved and the spins started along c. All the others leave it out. A small change in an actinide's spin doesn't show that the coupling matters little.", "Few compounds of Pa have been made, so a missing competing phase is likelier than usual.", "A partly filled 5f shell has several states in r²SCAN, and a calculation can end in one that is up to 0.1 eV per atom above the lowest, with another gap and another ranking of the magnetic orders.", "The moments on protactinium and neptunium are the spins alone, without the orbital moment, which opposes the spin and is usually as large or larger. The real moments on protactinium and neptunium, and their order, may be quite different, or they may vanish.", "The fillings of the 5f orbitals in these states weren't compared, so some of the difference between them may not be a coupling of the spins.", "r²SCAN puts the filled 5f levels of protactinium and neptunium too high and the empty ones too low, which can close a gap.", "r²SCAN+rVV10 can give a metal moments that are too large, or that the real one lacks, and can choose the wrong order."], "caution": "Some of these results are doubtful; see the notes after them.", "structure": {"cell": {"a": 7.444, "b": 12.879, "c": 8.719, "beta": 106.41}, "sites": [["Cs", "2a", 0, 0, 0], ["Cs", "4g", 0, 0.3317, 0], ["Pa", "2d", 0, 0.5, 0.5], ["Np", "4h", 0, 0.1678, 0.5], ["Se", "4i", 0.2368, 0, 0.6917], ["Se", "8j", 0.2288, 0.3364, 0.6916]], "relaxed_in": "r²SCAN+rVV10", "starting_structure": "a calculated one from the Alexandria database"}, "values": {"magnetic_order": "antiferromagnetic", "kind_of_order_is_decided_in_this_method": true, "net_moment_μB_per_formula_unit": 0.0, "site_moments_μB": {"Pa": [1.22, -1.22], "Np": [3.81, -3.81], "Se1": [0.04, -0.04], "Se2": [0.04, -0.04]}, "with_spin_orbit": {"sizes_of_spin_moments_μB": {"Pa": 1.11, "Np": 3.63}}, "without_it_on_the_same_k_points": {"sizes_of_spin_moments_μB": {"Pa": 1.22, "Np": 3.8}}, "list_of_orders": [{"order": "the ground state's order (spins opposed in none of the Np–Pa pairs at 4.28 Å, none of the Np–Np pairs at 4.29 Å and all of the Pa–Pa pairs at 8.72 Å)", "energy_meV_per_magnetic_atom": -119}, {"order": "spins opposed in all of the Np–Pa pairs at 4.28 Å, all of the Np–Np pairs at 4.29 Å and all of the Pa–Pa pairs at 8.72 Å", "energy_meV_per_magnetic_atom": -84}, {"order": "spins opposed in half of the Np–Pa pairs at 4.28 Å, all of the Np–Np pairs at 4.29 Å and none of the Pa–Pa pairs at 8.72 Å", "energy_meV_per_magnetic_atom": -81}, {"order": "parallel spins", "energy_meV_per_magnetic_atom": 0}]}, "ground_state": {"method": "r²SCAN+rVV10", "program": "dft", "energy_above_hull_meV_per_atom": 5}, "notes_on_the_results": {"notes": ["By their coarse meshes of k-points, the list's energies can be several meV off.", "Spins are parallel out to 8.61 Å, and opposed in all of the Np–Np pairs at 8.72 Å and in all of the Pa–Pa pairs at 8.72 Å. The spins form alternating (001) layers, 8.4 Å apart.", "This is the lowest state found from 18 collinear starts. The list's distances and energies, per Pa or Np atom, are from rougher runs with fewer k-points, on the structure relaxed from parallel spins. With the two compared states relaxed and with the full k-points, this state lies 109 meV per Pa or Np atom below parallel spins. The list leaves out further states, from −74 up."]}}